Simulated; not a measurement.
{"formula": "Rb2LiPBr6", "space_group": "Fm-3m", "property": "effective masses", "method": {"name": "r²SCAN+rVV10 without spin–orbit coupling or phonons, as the bare bands' conductivity masses, averaged over each edge's carriers at 300 K", "program": "The DFT code and BoltzTraP2 26.3.1", "known_error": "In our tests against HSE06 with spin–orbit coupling, r²SCAN's mean masses were 8% off for the electrons of 12 semiconductors and 13% off for the holes of nine, which were mostly too light."}, "notes": ["The distance to the next band is the least at one k-point, among the states within 0.1 eV of the edge.", "The remaining notes are on the crystal's structure and ground state.", "The gap of a halide in r²SCAN+rVV10 is typically 25 to 35% too narrow, by our tests."], "structure": {"cell": {"a": 10.501}, "sites": [["Rb", "8c", 0.25, 0.25, 0.25], ["Li", "4a", 0, 0, 0], ["P", "4b", 0.5, 0.5, 0.5], ["Br", "24e", 0.256, 0, 0]], "relaxed_in": "r²SCAN+rVV10", "starting_structure": "a calculated one from the Alexandria database"}, "values": {"electron_mass_mₑ": 0.48, "electron_density_of_states_mass_mₑ": 1.2, "effective_density_of_conduction_states_at_300_K_per_cm3": 3.4e+19, "conduction_bottom_at": "L", "distance_to_the_next_conduction_band_eV": 1.22, "hole_mass_mₑ": 1.2, "hole_density_of_states_mass_mₑ": 4.5, "effective_density_of_valence_states_at_300_K_per_cm3": 2.4e+20, "valence_top_at": "X", "distance_to_the_next_valence_band_eV": 0.41}, "ground_state": {"method": "r²SCAN+rVV10", "program": "dft", "energy_above_hull_meV_per_atom": 46, "magnetic_order": "none"}, "run_times": {"this_property": ["r²SCAN+rVV10 single point with band energies, 2 runs (10 atoms, 3×3×3 k-mesh): 8 s (bands at 16 k-points) and 14 s (bands at 28 k-points) on 4 vCPUs (Intel Xeon).", "r²SCAN+rVV10 single point with band energies, 4 runs (10 atoms, 3×3×3 k-mesh): from 5 s (bands at 96 k-points) to 17 s (bands at 320 k-points) on 16 vCPUs, summing to 39 s.", "BoltzTraP2, band interpolation and Boltzmann transport (10 atoms, 6 bands, 299 irreducible k-points): 13 s on 4 vCPUs (AMD EPYC).", "Together these used 13 vCPU-minutes."]}}